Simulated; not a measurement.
{"material": "NbGe₂ on InAlAs₂(001)", "family": "semiconductors under one contact", "design": {"semiconductor": "InAlAs2", "face": "(001)", "contact": "NbGe2"}, "name": "NbGe₂ on InAlAs₂(001)", "semiconductor": "InAlAs2", "semiconductor_face": "(001)", "contact": "NbGe2", "contact_structure": "CrSi₂ type", "contact_space_group": "P6_222", "spin": "none, so any magnetic order is left out", "terminating_element": null, "segregated_element": null, "method": "Periodic cells of alternating semiconductor and contact, each with two interfaces and its own orientation of the contact, which takes the strain. The learned potential PET-MAD chose each cell's endings and arrangement. Our DFT code then relaxed all but the semiconductor's middle in r²SCAN (PAW, 480 eV). A barrier joins r²SCAN's Fermi level to the bulk's HSE06 band edges through the electrostatic potential in that middle, with spin–orbit coupling in the valence edge. It and the interface energy are means of the cell's two interfaces. The interface energy is against the bulk semiconductor and the strained contact, whose strain energy is the learned potential's, at the chemical potentials given, which are in the middle of any range that is left free, and against the pure element for any added atoms. That with no reservoir has each cell at the potentials that favour it least, of those that the two crystals allow with the difference between the two mixed elements held as given. A relaxation has settled once its forces are under 0.12 eV/Å and the next step promises under 0.03 eV, or once they are under 0.35 eV/Å and two steps have gained under 0.03 eV.", "check_against_measurements": {"summary": "The calculated electron barriers were compared with 84 published values, for cleanly laid metals and a few silicides on 16 semiconductors, and their difference between two semiconductors under one contact was 0.42 eV off (root mean square), or 0.38 eV without two partly finished cases. Diamond, SiC, GaN and ZnO were then set aside, as their barriers had been 0.6 to 1.2 eV off in separate checks of changing the contact, and on the other eleven it was 0.30 eV off, against 0.58 eV for predicting none, with barriers that were 0.16 eV too low on average, and nearly 0.4 eV on ZnS, ZnTe and CdTe. The difference between two contacts on one III–V crystal was worse than predicting none, and so was that between two nitrides or other such compounds on Si or Ge. On Ge, counting a later comparison, six of the seven contacts that were calculated under 0.35 eV measure 0.49 to 0.60. The ordered alloys, InAs, GaSb, AlSb, AlP, BP, BAs, BeTe, CdSe, the polar faces of CdS, compound contacts on any of these but Si and Ge, hole barriers, interface energies and the effect of changing the face are unchecked.", "properties": {"electron barrier": {"bar": "missed, with an error in a change of 0.42 eV, against a bar of 0.40 and 1.50 for predicting no change, once two partly finished cases are counted", "least_change_taken_as_resolved": "0.45 eV"}}, "failed": {"a barrier's change between two contacts on one III–V crystal": "an error in a change of 0.22 eV, against a bar of 0.40 and 0.17 for predicting no change", "a barrier's change between two nitrides or other such compounds on Si or Ge": "an error in a change of 0.36 eV, against a bar of 0.40 and 0.26 for predicting no change"}}, "notes": ["arsenic's chemical potential is against its layers as r²SCAN relaxed them, which lie much further apart than in grey arsenic", "every interface is clean and at 0 K; the search lets the outer 3 to 4 Å of each crystal mix, which for a reactive metal can take up most or all of the contact, as that may be only 11 Å thick", "the search is short and can miss the lowest arrangement, and the barriers have no image lowering or band bending", "the k-mesh is shifted to leave out the zone's centre, so states at a band's very edge aren't sampled; a negative barrier means that the Fermi level lies in the band, and its size is rough", "VASP supplied the band edges' small steps from the k-mesh to the true extrema, and the spin–orbit shift", "the two mixed elements' chemical potentials differ as the energies of formation of InAs and AlAs do, or as nearly as the contact allows", "InAlAs₂ is an ordered crystal, which stands for the alloy with equal parts"], "caution": "Some of these results are doubtful; see the notes after them.", "electron_barrier_eV": 0.47, "hole_barrier_eV": 0.89, "hse06_band_gap_eV": 1.36, "interface_energy_J_per_m2": 1.17, "interface_energy_with_no_reservoir_J_per_m2": 1.51, "values_are": "means over the cells", "cells_without_a_result": 0, "barrier_standard_error_eV": 0.08, "barrier_standard_error_is": "from the 0.14 eV by which such a contact's cells usually scatter", "chemical_potentials_against_the_elements_eV": {"In": -0.37, "Al": -0.85, "As": -0.37, "Nb": -0.49, "Ge": -0.25}, "cells": [{"contact_face": "(10-10)", "contact_strains_percent": [4.2, -1.8], "area_angstrom2": 103.6, "formula": "Al24As55Ge58In24Nb34", "electron_barrier_eV": 0.59, "hole_barrier_eV": 0.77, "interface_energy_J_per_m2": 0.96, "k_mesh": [4, 2, 1], "largest_force_eV_per_angstrom": 0.114, "relaxation_settled": true, "thickest_mixed_layer_angstrom": 0.2, "contact_atoms": 92, "contact_atoms_over_3.6_angstrom_from_the_semiconductors": 57, "structure_from_the_learned_potential": {"lattice_angstrom": [[8.311, 0.0, 0.0], [0.0, 12.467, 0.0], [-1.016, 2.014, 39.83]], "species": ["Nb", "Nb", "Nb", "Ge", "Ge", "Ge", "Ge", "Ge", "Ge", "Ge", "Ge", "Ge", "Nb", "Nb", "Nb", "Nb", "Nb", "Nb", "Nb", "Ge", "Ge", "As", "As", "As", "As", "As", "As", "In", "In", "In", "In", "In", "In", "As", "As", "As", "As", "As", "As", "Al", "Al", "Al", "Al", "Al", "Al", "As", "As", "As", "As", "As", "As", "In", "In", "In", "In", "In", "In", "As", "As", "As", "As", "As", "As", "Al", "Al", "Al", "Al", "Al", "Al", "As", "As", "As", "As", "As", "As", "In", "In", "In", "In", "In", "In", "As", "As", "As", "As", "As", "As", "Al", "Al", "Al", "Al", "Al", "Al", "As", "As", "As", "As", "As", "As", "In", "In", "In", "In", "In", "In", "As", "As", "As", "As", "As", "As", "Al", "Al", "Al", "Al", "Al", "Al", "As", "As", "As", "As", "As", "As", "Ge", "Ge", "As", "Nb", "Nb", "Nb", "Nb", "Nb", "Nb", "Ge", "Ge", "Ge", "Ge", "Ge", "Ge", "Ge", "Ge", "Ge", "Nb", "Nb", "Nb", "Ge", "Ge", "Ge", "Ge", "Ge", "Ge", "Ge", "Ge", "Ge", "Nb", "Nb", "Nb", "Nb", "Nb", "Nb", "Ge", "Ge", "Ge", "Ge", "Ge", "Ge", "Ge", "Ge", "Ge", "Nb", "Nb", "Nb", "Ge", "Ge", "Ge", "Ge", "Ge", "Ge", "Ge", "Ge", "Ge", "Nb", "Nb", "Nb", "Nb", "Nb", "Nb", "Ge", "Ge", "Ge", "Ge", "Ge", "Ge", "Ge", "Ge", "Ge"], "cartesian_positions_angstrom": [[6.558, 8.354, -15.548], [3.827, 4.219, -15.527], [0.996, 0.022, -15.501], [1.278, 4.48, -14.824], [6.377, 3.877, -14.817], [6.761, 0.334, -14.803], [3.544, 12.215, -14.796], [0.767, 8.012, -14.69], [4.024, 8.676, -14.666], [2.421, 2.113, -14.139], [5.254, 6.25, -14.057], [7.881, 10.406, -14.033], [4.985, 1.751, -13.389], [2.609, 6.615, -13.338], [8.172, 2.499, -13.358], [5.321, 10.92, -13.29], [7.81, 5.708, -13.281], [2.171, 10.15, -13.234], [6.549, 8.311, -12.748], [3.834, 4.173, -12.743], [0.936, 0.058, -12.642], [4.022, 8.546, -11.974], [0.777, 8.081, -11.906], [6.707, 0.305, -11.844], [6.371, 3.86, -11.834], [3.569, 12.326, -11.82], [1.392, 4.391, -11.795], [1.884, 1.928, -10.47], [6.361, 6.524, -10.425], [6.322, 10.168, -10.396], [2.232, 10.286, -10.272], [2.01, 6.388, -10.047], [6.183, 2.052, -9.865], [4.262, 6.238, -8.716], [0.068, 10.412, -8.693], [3.925, 2.099, -8.637], [4.298, 10.373, -8.625], [0.067, 2.073, -8.508], [8.212, 6.249, -8.524], [0.01, -0.043, -7.238], [8.302, 4.176, -7.2], [8.335, 8.362, -7.25], [4.135, -0.014, -7.284], [4.119, 4.189, -7.297], [4.21, 8.304, -7.277], [6.22, 0.004, -5.926], [6.191, 4.148, -5.92], [6.262, 8.318, -5.898], [2.084, -0.015, -5.899], [2.08, 4.171, -5.896], [2.118, 8.311, -5.925], [6.233, 10.389, -4.298], [6.233, 2.078, -4.298], [6.233, 6.233, -4.298], [2.078, 10.389, -4.298], [2.078, 2.078, -4.298], [2.078, 6.233, -4.298], [0.0, 10.389, -2.695], [0.0, 2.078, -2.695], [0.0, 6.233, -2.695], [4.156, 10.389, -2.695], [4.156, 2.078, -2.695], [4.156, 6.233, -2.695], [0.0, 0.0, -1.348], [8.311, 4.156, -1.348], [8.311, 8.311, -1.348], [4.156, 0.0, -1.348], [4.156, 4.156, -1.348], [4.156, 8.311, -1.348], [6.233, 0.0, 0.0], [6.233, 4.156, 0.0], [6.233, 8.311, 0.0], [2.078, 0.0, 0.0], [2.078, 4.156, 0.0], [2.078, 8.311, 0.0], [6.233, 10.389, 1.603], [6.233, 2.078, 1.603], [6.233, 6.233, 1.603], [2.078, 10.389, 1.603], [2.078, 2.078, 1.603], [2.078, 6.233, 1.603], [0.0, 10.389, 3.206], [0.0, 2.078, 3.206], [0.0, 6.233, 3.206], [4.156, 10.389, 3.206], [4.156, 2.078, 3.206], [4.156, 6.233, 3.206], [0.0, 0.0, 4.554], [8.311, 4.156, 4.554], [8.311, 8.311, 4.554], [4.156, 0.0, 4.554], [4.156, 4.156, 4.554], [4.156, 8.311, 4.554], [6.234, -0.024, 5.9], [6.238, 4.173, 5.921], [6.236, 8.28, 5.903], [2.073, -0.029, 5.92], [2.076, 4.17, 5.899], [2.075, 8.329, 5.903], [2.032, 2.082, 7.472], [6.269, 2.063, 7.477], [6.202, 10.352, 7.489], [2.107, 6.258, 7.491], [2.072, 10.366, 7.557], [6.234, 6.244, 7.558], [4.149, 2.071, 8.988], [0.057, 6.206, 9.126], [8.253, 10.387, 9.126], [8.31, 2.063, 9.149], [4.178, 10.299, 9.164], [4.132, 6.308, 9.171], [4.106, 0.011, 10.325], [4.197, 4.128, 10.332], [0.001, 8.295, 10.423], [8.287, 4.138, 10.517], [0.016, 12.453, 10.517], [4.158, 8.308, 10.698], [6.118, 0.251, 11.736], [2.18, 3.878, 11.748], [6.132, 4.246, 11.773], [2.176, 12.334, 11.774], [1.862, 8.598, 12.043], [6.455, 7.988, 12.048], [5.486, 10.452, 12.897], [2.842, 6.143, 12.898], [0.004, 2.051, 13.192], [2.414, 1.798, 13.652], [5.908, 2.32, 13.656], [2.919, 10.584, 13.682], [5.404, 6.001, 13.681], [0.245, 6.772, 13.704], [8.075, 9.811, 13.704], [4.163, 8.292, 14.442], [6.958, 12.31, 14.44], [1.378, 4.268, 14.447], [4.364, 0.304, 14.851], [3.965, 3.813, 14.851], [7.176, 4.534, 14.988], [1.156, 12.048, 14.998], [1.637, 8.632, 15.159], [6.689, 7.952, 15.16], [2.806, 6.205, 15.77], [5.514, 10.381, 15.774], [0.005, 2.06, 15.816], [5.354, 5.873, 16.487], [8.098, 10.048, 16.511], [2.598, 1.728, 16.433], [5.727, 2.383, 16.436], [0.223, 6.531, 16.51], [2.972, 10.705, 16.497], [1.416, 4.121, 17.155], [4.161, 8.288, 17.165], [6.905, 12.455, 17.154], [6.709, 7.958, 17.955], [1.156, 12.116, 17.917], [3.951, 3.804, 17.903], [7.164, 4.463, 17.916], [1.613, 8.626, 17.958], [4.367, 0.312, 17.907], [0.007, 2.054, 18.653], [2.787, 6.21, 18.637], [5.54, 10.37, 18.644], [0.248, 6.57, 19.38], [2.996, 10.73, 19.384], [5.773, 2.408, 19.348], [5.33, 5.856, 19.368], [8.084, 10.011, 19.394], [2.549, 1.702, 19.355], [1.394, 4.133, 20.03], [4.166, 8.291, 20.051], [6.923, 12.444, 20.036], [6.726, 7.977, 20.78], [1.169, 12.14, 20.774], [3.957, 3.818, 20.75], [7.146, 4.439, 20.763], [1.611, 8.601, 20.788], [4.367, 0.294, 20.762], [2.785, 6.212, 21.441], [5.54, 10.367, 21.439], [-0.001, 2.047, 21.442], [8.099, 10.026, 22.213], [2.543, 1.716, 22.19], [5.328, 5.875, 22.194], [0.24, 6.542, 22.198], [2.982, 10.721, 22.21], [5.77, 2.384, 22.191], [1.399, 4.126, 22.931], [4.169, 8.297, 22.964], [6.924, 12.441, 22.968], [1.643, 8.653, 23.679], [4.366, 0.34, 23.658], [7.174, 4.472, 23.641], [6.726, 7.921, 23.663], [1.135, 12.095, 23.683], [3.933, 3.777, 23.641]]}, "structure_relaxed_in_r2scan": {"lattice_angstrom": [[8.311, 0.0, 0.0], [0.0, 12.467, 0.0], [-1.009, 2.026, 39.839]], "species": ["Nb", "Nb", "Nb", "Ge", "Ge", "Ge", "Ge", "Ge", "Ge", "Ge", "Ge", "Ge", "Nb", "Nb", "Nb", "Nb", "Nb", "Nb", "Nb", "Ge", "Ge", "As", "As", "As", "As", "As", "As", "In", "In", "In", "In", "In", "In", "As", "As", "As", "As", "As", "As", "Al", "Al", "Al", "Al", "Al", "Al", "As", "As", "As", "As", "As", "As", "In", "In", "In", "In", "In", "In", "As", "As", "As", "As", "As", "As", "Al", "Al", "Al", "Al", "Al", "Al", "As", "As", "As", "As", "As", "As", "In", "In", "In", "In", "In", "In", "As", "As", "As", "As", "As", "As", "Al", "Al", "Al", "Al", "Al", "Al", "As", "As", "As", "As", "As", "As", "In", "In", "In", "In", "In", "In", "As", "As", "As", "As", "As", "As", "Al", "Al", "Al", "Al", "Al", "Al", "As", "As", "As", "As", "As", "As", "Ge", "Ge", "As", "Nb", "Nb", "Nb", "Nb", "Nb", "Nb", "Ge", "Ge", "Ge", "Ge", "Ge", "Ge", "Ge", "Ge", "Ge", "Nb", "Nb", "Nb", "Ge", "Ge", "Ge", "Ge", "Ge", "Ge", "Ge", "Ge", "Ge", "Nb", "Nb", "Nb", "Nb", "Nb", "Nb", "Ge", "Ge", "Ge", "Ge", "Ge", "Ge", "Ge", "Ge", "Ge", "Nb", "Nb", "Nb", "Ge", "Ge", "Ge", "Ge", "Ge", "Ge", "Ge", "Ge", "Ge", "Nb", "Nb", "Nb", "Nb", "Nb", "Nb", "Ge", "Ge", "Ge", "Ge", "Ge", "Ge", "Ge", "Ge", "Ge"], "cartesian_positions_angstrom": [[6.548, 8.352, -15.58], [3.804, 4.202, -15.559], [1.001, 0.009, -15.532], [1.27, 4.452, -14.805], [6.361, 3.892, -14.795], [6.745, 0.344, -14.815], [3.537, 12.23, -14.786], [0.775, 8.02, -14.695], [4.003, 8.657, -14.679], [2.398, 2.088, -14.154], [5.268, 6.296, -14.051], [7.885, 10.432, -14.069], [4.971, 1.744, -13.395], [2.62, 6.569, -13.362], [8.12, 2.487, -13.343], [5.314, 10.892, -13.286], [7.835, 5.702, -13.245], [2.16, 10.218, -13.248], [6.613, 8.359, -12.736], [3.84, 4.159, -12.781], [0.957, 0.098, -12.615], [4.032, 8.51, -12.008], [0.833, 8.092, -11.892], [6.675, 0.305, -11.881], [6.369, 3.874, -11.814], [3.644, 12.274, -11.805], [1.381, 4.389, -11.74], [1.874, 1.883, -10.498], [6.342, 6.547, -10.451], [6.354, 10.154, -10.403], [2.183, 10.271, -10.248], [2.025, 6.405, -10.017], [6.191, 2.029, -9.876], [4.276, 6.24, -8.698], [0.047, 10.424, -8.653], [3.916, 2.076, -8.664], [4.292, 10.355, -8.641], [0.075, 2.078, -8.51], [8.196, 6.262, -8.521], [0.008, -0.024, -7.226], [8.3, 4.184, -7.207], [8.333, 8.358, -7.241], [4.13, -0.028, -7.296], [4.12, 4.166, -7.306], [4.207, 8.306, -7.271], [6.211, 0.006, -5.918], [6.191, 4.145, -5.913], [6.259, 8.318, -5.885], [2.087, -0.013, -5.889], [2.08, 4.171, -5.893], [2.116, 8.311, -5.912], [6.233, 10.389, -4.298], [6.233, 2.078, -4.298], [6.233, 6.233, -4.298], [2.078, 10.389, -4.298], [2.078, 2.078, -4.298], [2.078, 6.233, -4.298], [0.0, 10.389, -2.695], [0.0, 2.078, -2.695], [0.0, 6.233, -2.695], [4.156, 10.389, -2.695], [4.156, 2.078, -2.695], [4.156, 6.233, -2.695], [0.0, 0.0, -1.348], [8.311, 4.156, -1.348], [8.311, 8.311, -1.348], [4.156, 0.0, -1.348], [4.156, 4.156, -1.348], [4.156, 8.311, -1.348], [6.233, 0.0, 0.0], [6.233, 4.156, 0.0], [6.233, 8.311, 0.0], [2.078, 0.0, 0.0], [2.078, 4.156, 0.0], [2.078, 8.311, 0.0], [6.233, 10.389, 1.603], [6.233, 2.078, 1.603], [6.233, 6.233, 1.603], [2.078, 10.389, 1.603], [2.078, 2.078, 1.603], [2.078, 6.233, 1.603], [0.0, 10.389, 3.206], [0.0, 2.078, 3.206], [0.0, 6.233, 3.206], [4.156, 10.389, 3.206], [4.156, 2.078, 3.206], [4.156, 6.233, 3.206], [0.0, 0.0, 4.554], [8.311, 4.156, 4.554], [8.311, 8.311, 4.554], [4.156, 0.0, 4.554], [4.156, 4.156, 4.554], [4.156, 8.311, 4.554], [6.235, -0.019, 5.898], [6.239, 4.17, 5.919], [6.238, 8.289, 5.893], [2.072, -0.023, 5.918], [2.077, 4.167, 5.898], [2.074, 8.324, 5.894], [2.034, 2.081, 7.48], [6.274, 2.064, 7.482], [6.214, 10.357, 7.485], [2.098, 6.256, 7.487], [2.075, 10.363, 7.543], [6.235, 6.249, 7.544], [4.153, 2.069, 8.99], [0.043, 6.21, 9.112], [8.268, 10.39, 9.112], [8.311, 2.066, 9.152], [4.172, 10.294, 9.136], [4.14, 6.313, 9.139], [4.126, -0.006, 10.318], [4.18, 4.142, 10.319], [0.002, 8.298, 10.41], [8.268, 4.153, 10.516], [0.04, 12.444, 10.517], [4.156, 8.305, 10.67], [6.147, 0.195, 11.726], [2.16, 3.936, 11.726], [6.123, 4.253, 11.779], [2.187, 12.333, 11.781], [1.89, 8.564, 12.008], [6.426, 8.025, 12.01], [5.488, 10.424, 12.908], [2.831, 6.167, 12.912], [0.003, 2.058, 13.148], [2.391, 1.796, 13.661], [5.926, 2.325, 13.662], [2.929, 10.578, 13.713], [5.391, 6.009, 13.71], [0.18, 6.769, 13.71], [8.138, 9.814, 13.712], [4.16, 8.293, 14.454], [6.962, 12.346, 14.54], [1.357, 4.239, 14.541], [4.365, 0.328, 14.849], [3.951, 3.789, 14.847], [7.17, 4.545, 15.024], [1.149, 12.042, 15.025], [1.664, 8.607, 15.164], [6.656, 7.98, 15.162], [2.811, 6.188, 15.783], [5.508, 10.395, 15.781], [0.005, 2.058, 15.827], [5.348, 5.881, 16.494], [8.113, 10.038, 16.49], [2.608, 1.721, 16.408], [5.711, 2.399, 16.407], [0.208, 6.547, 16.492], [2.971, 10.71, 16.495], [1.414, 4.134, 17.198], [4.158, 8.291, 17.185], [6.904, 12.454, 17.192], [6.708, 7.96, 17.968], [1.167, 12.135, 17.923], [3.961, 3.811, 17.913], [7.148, 4.451, 17.922], [1.615, 8.623, 17.974], [4.361, 0.3, 17.911], [0.006, 2.058, 18.668], [2.774, 6.214, 18.657], [5.542, 10.367, 18.654], [0.239, 6.566, 19.389], [2.999, 10.72, 19.394], [5.777, 2.404, 19.349], [5.317, 5.864, 19.383], [8.081, 10.016, 19.392], [2.544, 1.707, 19.357], [1.388, 4.134, 20.037], [4.168, 8.292, 20.056], [6.923, 12.448, 20.034], [6.726, 7.981, 20.8], [1.168, 12.135, 20.779], [3.954, 3.81, 20.752], [7.134, 4.45, 20.768], [1.605, 8.609, 20.799], [4.364, 0.296, 20.761], [2.78, 6.205, 21.451], [5.545, 10.373, 21.45], [-0.003, 2.06, 21.458], [8.105, 10.047, 22.243], [2.545, 1.713, 22.204], [5.323, 5.884, 22.217], [0.235, 6.539, 22.216], [2.985, 10.711, 22.218], [5.759, 2.384, 22.209], [1.39, 4.126, 22.925], [4.169, 8.3, 22.952], [6.918, 12.45, 22.953], [1.623, 8.628, 23.672], [4.376, 0.344, 23.663], [7.162, 4.479, 23.669], [6.716, 7.915, 23.685], [1.152, 12.105, 23.68], [3.931, 3.79, 23.651]]}}, {"contact_face": "(10-10)", "contact_strains_percent": [4.2, -1.8], "area_angstrom2": 103.6, "formula": "Al24As54Ge55In25Nb34", "electron_barrier_eV": 0.42, "hole_barrier_eV": 0.94, "interface_energy_J_per_m2": 1.14, "rough_electron_barriers_at_the_semiconductors_upper_and_lower_faces_from_the_field_in_its_middle_eV": [0.61, 0.23], "k_mesh": [4, 2, 1], "largest_force_eV_per_angstrom": 0.032, "relaxation_settled": true, "thickest_mixed_layer_angstrom": 1.1, "contact_atoms": 89, "contact_atoms_over_3.6_angstrom_from_the_semiconductors": 53, "structure_from_the_learned_potential": {"lattice_angstrom": [[8.311, 0.0, 0.0], [0.0, 12.467, 0.0], [0.105, -3.743, 39.643]], "species": ["Ge", "Ge", "Ge", "Ge", "Ge", "Ge", "Nb", "Nb", "Nb", "Ge", "Ge", "Ge", "Ge", "Ge", "Ge", "Ge", "Ge", "Ge", "Nb", "Nb", "Nb", "Nb", "Nb", "Nb", "As", "As", "As", "As", "As", "As", "Nb", "In", "In", "In", "In", "In", "As", "As", "As", "As", "As", "As", "In", "In", "Al", "Al", "Al", "Al", "Al", "Al", "As", "As", "As", "As", "As", "As", "In", "In", "In", "In", "In", "In", "As", "As", "As", "As", "As", "As", "Al", "Al", "Al", "Al", "Al", "Al", "As", "As", "As", "As", "As", "As", "In", "In", "In", "In", "In", "In", "As", "As", "As", "As", "As", "As", "Al", "Al", "Al", "Al", "Al", "Al", "As", "As", "As", "As", "As", "As", "In", "In", "In", "In", "In", "In", "As", "As", "As", "As", "As", "As", "Al", "Al", "Al", "Al", "Al", "Al", "As", "As", "As", "As", "As", "As", "Ge", "Ge", "Nb", "Nb", "Nb", "Nb", "Nb", "Nb", "Ge", "Ge", "Ge", "Ge", "Ge", "Ge", "Ge", "Ge", "Nb", "Nb", "Nb", "Ge", "Ge", "Ge", "Ge", "Ge", "Ge", "Ge", "Ge", "Ge", "Nb", "Nb", "Nb", "Nb", "Nb", "Nb", "Ge", "Ge", "Ge", "Ge", "Ge", "Ge", "Ge", "Ge", "Ge", "Nb", "Nb", "Nb", "Ge", "Ge", "Ge", "Ge", "Ge", "Ge", "Ge", "Ge", "Ge", "Nb", "Nb", "Nb", "Nb", "Nb", "Nb", "Ge", "Ge", "Ge"], "cartesian_positions_angstrom": [[1.419, 4.244, -16.226], [1.855, 7.774, -16.144], [4.627, 3.604, -16.164], [7.392, 11.887, -16.119], [4.251, 0.092, -16.129], [7.028, 8.42, -16.063], [4.467, 8.095, -15.386], [7.191, 3.941, -15.359], [1.648, 12.222, -15.394], [3.246, 5.585, -14.828], [6.029, 1.553, -14.622], [8.32, 6.32, -14.518], [2.827, 2.173, -14.681], [5.628, 10.546, -14.549], [0.523, 9.796, -14.505], [5.779, 6.02, -14.094], [0.259, 1.812, -14.195], [3.062, 10.213, -13.956], [1.315, 4.169, -13.45], [2.036, 7.628, -13.432], [4.194, 0.13, -13.377], [4.599, 3.725, -13.401], [7.532, 11.991, -13.34], [6.994, 8.347, -13.096], [4.373, 8.361, -12.64], [7.07, 4.05, -12.327], [1.784, 12.124, -12.191], [2.994, 5.468, -11.955], [0.833, 8.491, -11.382], [5.914, 0.2, -11.431], [0.392, 6.025, -11.446], [8.61, 1.942, -11.391], [5.897, 6.514, -10.951], [3.27, 2.194, -11.388], [6.523, 10.122, -10.696], [2.007, 10.513, -10.051], [4.327, 10.351, -8.841], [8.132, 6.161, -8.703], [0.204, 2.047, -8.625], [8.167, 10.431, -8.564], [4.682, 6.307, -8.514], [3.653, 2.129, -8.627], [6.076, 1.759, -9.316], [2.328, 6.251, -9.396], [-0.045, -0.021, -7.205], [8.32, 4.152, -7.277], [8.328, 8.309, -7.31], [4.064, -0.083, -7.345], [4.188, 4.161, -7.241], [4.252, 8.431, -7.247], [6.142, 0.026, -5.937], [6.26, 4.124, -5.903], [6.299, 8.329, -5.882], [2.052, -0.022, -5.905], [2.087, 4.182, -5.917], [2.117, 8.303, -5.959], [6.233, 10.389, -4.298], [6.233, 2.078, -4.298], [6.233, 6.233, -4.298], [2.078, 10.389, -4.298], [2.078, 2.078, -4.298], [2.078, 6.233, -4.298], [0.0, 10.389, -2.695], [0.0, 2.078, -2.695], [0.0, 6.233, -2.695], [4.156, 10.389, -2.695], [4.156, 2.078, -2.695], [4.156, 6.233, -2.695], [0.0, 0.0, -1.348], [8.311, 4.156, -1.348], [8.311, 8.311, -1.348], [4.156, 0.0, -1.348], [4.156, 4.156, -1.348], [4.156, 8.311, -1.348], [6.233, 0.0, 0.0], [6.233, 4.156, 0.0], [6.233, 8.311, 0.0], [2.078, 0.0, 0.0], [2.078, 4.156, 0.0], [2.078, 8.311, 0.0], [6.233, 10.389, 1.603], [6.233, 2.078, 1.603], [6.233, 6.233, 1.603], [2.078, 10.389, 1.603], [2.078, 2.078, 1.603], [2.078, 6.233, 1.603], [0.0, 10.389, 3.206], [0.0, 2.078, 3.206], [0.0, 6.233, 3.206], [4.156, 10.389, 3.206], [4.156, 2.078, 3.206], [4.156, 6.233, 3.206], [0.0, 0.0, 4.554], [8.311, 4.156, 4.554], [8.311, 8.311, 4.554], [4.156, 0.0, 4.554], [4.156, 4.156, 4.554], [4.156, 8.311, 4.554], [6.22, -0.029, 5.916], [6.227, 4.199, 5.914], [6.224, 8.291, 5.927], [2.082, 0.003, 5.896], [2.087, 4.138, 5.906], [2.09, 8.297, 5.878], [6.177, 2.095, 7.45], [2.064, 10.374, 7.464], [2.169, 6.228, 7.484], [2.104, 2.066, 7.516], [6.203, 10.358, 7.551], [6.216, 6.242, 7.595], [0.095, 6.351, 9.056], [8.263, 2.051, 9.038], [0.026, 10.401, 9.096], [4.081, 10.275, 9.108], [4.178, 2.048, 9.167], [4.133, 6.154, 9.266], [0.15, 4.184, 10.181], [4.183, 12.355, 10.418], [0.039, 0.003, 10.441], [0.036, 8.39, 10.54], [3.951, 8.261, 10.613], [3.95, 4.053, 10.618], [6.16, 8.369, 11.689], [6.264, 12.125, 11.736], [2.138, 0.153, 11.773], [1.882, 4.074, 11.952], [7.118, 4.805, 12.103], [1.94, 8.452, 12.148], [4.915, 4.008, 13.063], [6.132, 1.487, 13.417], [3.212, 1.926, 13.499], [0.189, 2.849, 13.581], [2.835, 10.843, 13.548], [6.069, 10.171, 13.563], [0.702, 5.97, 13.595], [5.812, 6.641, 13.624], [3.228, 6.407, 14.042], [0.291, 10.614, 14.036], [7.629, 8.168, 14.76], [4.224, 8.731, 14.764], [4.723, 12.334, 14.769], [1.42, 0.492, 14.814], [2.054, 4.041, 15.0], [7.151, 4.646, 15.066], [1.762, 8.48, 15.731], [4.57, 4.403, 15.745], [7.266, 0.16, 15.722], [0.137, 2.59, 16.326], [2.889, 10.917, 16.311], [5.743, 6.823, 16.344], [3.408, 1.876, 16.229], [6.118, 10.177, 16.316], [0.633, 6.07, 16.379], [3.194, 6.416, 17.02], [5.911, 2.271, 16.989], [0.357, 10.57, 16.977], [1.985, 3.992, 17.82], [4.75, 12.304, 17.76], [7.541, 8.157, 17.824], [7.087, 4.687, 17.856], [1.557, 0.529, 17.786], [4.304, 8.839, 17.805], [4.534, 4.336, 18.561], [7.306, 0.18, 18.52], [1.767, 8.492, 18.554], [0.61, 6.109, 19.246], [3.378, 1.956, 19.183], [6.137, 10.261, 19.208], [0.16, 2.566, 19.223], [2.926, 10.874, 19.201], [5.711, 6.723, 19.245], [3.154, 6.425, 19.977], [5.919, 2.264, 19.949], [0.37, 10.568, 19.949], [7.085, 4.7, 20.654], [1.541, 0.541, 20.583], [4.312, 8.857, 20.622], [1.997, 3.977, 20.627], [4.762, 12.289, 20.6], [7.535, 8.127, 20.637], [1.779, 8.48, 21.374], [4.537, 4.344, 21.36], [7.304, 0.183, 21.343], [0.608, 6.083, 22.117], [3.376, 1.932, 22.037], [6.146, 10.25, 22.064], [5.698, 6.743, 22.098], [0.145, 2.585, 22.06], [2.922, 10.905, 22.056], [3.159, 6.4, 22.89], [5.926, 2.286, 22.847], [0.375, 10.546, 22.787]]}, "structure_relaxed_in_r2scan": {"lattice_angstrom": [[8.311, 0.0, 0.0], [0.0, 12.467, 0.0], [0.084, -3.699, 39.624]], "species": ["Ge", "Ge", "Ge", "Ge", "Ge", "Ge", "Nb", "Nb", "Nb", "Ge", "Ge", "Ge", "Ge", "Ge", "Ge", "Ge", "Ge", "Ge", "Nb", "Nb", "Nb", "Nb", "Nb", "Nb", "As", "As", "As", "As", "As", "As", "Nb", "In", "In", "In", "In", "In", "As", "As", "As", "As", "As", "As", "In", "In", "Al", "Al", "Al", "Al", "Al", "Al", "As", "As", "As", "As", "As", "As", "In", "In", "In", "In", "In", "In", "As", "As", "As", "As", "As", "As", "Al", "Al", "Al", "Al", "Al", "Al", "As", "As", "As", "As", "As", "As", "In", "In", "In", "In", "In", "In", "As", "As", "As", "As", "As", "As", "Al", "Al", "Al", "Al", "Al", "Al", "As", "As", "As", "As", "As", "As", "In", "In", "In", "In", "In", "In", "As", "As", "As", "As", "As", "As", "Al", "Al", "Al", "Al", "Al", "Al", "As", "As", "As", "As", "As", "As", "Ge", "Ge", "Nb", "Nb", "Nb", "Nb", "Nb", "Nb", "Ge", "Ge", "Ge", "Ge", "Ge", "Ge", "Ge", "Ge", "Nb", "Nb", "Nb", "Ge", "Ge", "Ge", "Ge", "Ge", "Ge", "Ge", "Ge", "Ge", "Nb", "Nb", "Nb", "Nb", "Nb", "Nb", "Ge", "Ge", "Ge", "Ge", "Ge", "Ge", "Ge", "Ge", "Ge", "Nb", "Nb", "Nb", "Ge", "Ge", "Ge", "Ge", "Ge", "Ge", "Ge", "Ge", "Ge", "Nb", "Nb", "Nb", "Nb", "Nb", "Nb", "Ge", "Ge", "Ge"], "cartesian_positions_angstrom": [[1.463, 4.204, -16.159], [1.882, 7.709, -16.096], [4.664, 3.542, -16.117], [7.43, 11.84, -16.078], [4.282, 0.029, -16.079], [7.068, 8.35, -16.025], [4.513, 8.052, -15.403], [7.219, 3.872, -15.3], [1.683, 12.185, -15.323], [3.321, 5.551, -14.772], [6.065, 1.458, -14.627], [8.341, 6.249, -14.466], [2.848, 2.131, -14.647], [5.664, 10.472, -14.561], [0.562, 9.727, -14.484], [5.806, 5.994, -14.039], [0.277, 1.763, -14.166], [3.129, 10.132, -14.035], [1.34, 4.088, -13.405], [2.104, 7.583, -13.402], [4.218, 0.056, -13.334], [4.658, 3.637, -13.388], [7.55, 11.932, -13.322], [7.004, 8.244, -12.989], [4.424, 8.386, -12.641], [7.048, 3.977, -12.259], [1.806, 12.095, -12.241], [3.002, 5.418, -11.95], [0.939, 8.508, -11.362], [5.931, 0.092, -11.396], [0.4, 5.999, -11.558], [8.644, 1.906, -11.382], [5.93, 6.476, -10.868], [3.216, 2.174, -11.411], [6.527, 10.021, -10.631], [2.036, 10.547, -10.032], [4.346, 10.353, -8.797], [8.067, 6.163, -8.694], [0.225, 2.031, -8.601], [8.194, 10.429, -8.54], [4.551, 6.295, -8.528], [3.683, 2.114, -8.649], [6.103, 1.86, -9.456], [2.22, 6.538, -9.495], [-0.067, -0.014, -7.189], [8.292, 4.14, -7.288], [8.346, 8.291, -7.304], [4.082, -0.055, -7.348], [4.135, 4.141, -7.257], [4.262, 8.414, -7.238], [6.136, 0.019, -5.91], [6.223, 4.133, -5.912], [6.312, 8.324, -5.876], [2.052, -0.019, -5.905], [2.054, 4.181, -5.91], [2.129, 8.304, -5.938], [6.233, 10.389, -4.298], [6.233, 2.078, -4.298], [6.233, 6.233, -4.298], [2.078, 10.389, -4.298], [2.078, 2.078, -4.298], [2.078, 6.233, -4.298], [0.0, 10.389, -2.695], [0.0, 2.078, -2.695], [0.0, 6.233, -2.695], [4.156, 10.389, -2.695], [4.156, 2.078, -2.695], [4.156, 6.233, -2.695], [0.0, 0.0, -1.348], [8.311, 4.156, -1.348], [8.311, 8.311, -1.348], [4.156, 0.0, -1.348], [4.156, 4.156, -1.348], [4.156, 8.311, -1.348], [6.233, 0.0, 0.0], [6.233, 4.156, 0.0], [6.233, 8.311, 0.0], [2.078, 0.0, 0.0], [2.078, 4.156, 0.0], [2.078, 8.311, 0.0], [6.233, 10.389, 1.603], [6.233, 2.078, 1.603], [6.233, 6.233, 1.603], [2.078, 10.389, 1.603], [2.078, 2.078, 1.603], [2.078, 6.233, 1.603], [0.0, 10.389, 3.206], [0.0, 2.078, 3.206], [0.0, 6.233, 3.206], [4.156, 10.389, 3.206], [4.156, 2.078, 3.206], [4.156, 6.233, 3.206], [0.0, 0.0, 4.554], [8.311, 4.156, 4.554], [8.311, 8.311, 4.554], [4.156, 0.0, 4.554], [4.156, 4.156, 4.554], [4.156, 8.311, 4.554], [6.219, -0.025, 5.911], [6.228, 4.202, 5.912], [6.224, 8.298, 5.921], [2.083, 0.016, 5.895], [2.084, 4.148, 5.903], [2.089, 8.312, 5.88], [6.198, 2.095, 7.453], [2.058, 10.392, 7.47], [2.142, 6.238, 7.484], [2.113, 2.078, 7.524], [6.204, 10.364, 7.547], [6.2, 6.25, 7.591], [0.067, 6.347, 9.05], [8.276, 2.04, 9.037], [0.014, 10.416, 9.094], [4.085, 10.308, 9.098], [4.192, 2.106, 9.157], [4.113, 6.182, 9.25], [0.128, 4.181, 10.188], [4.194, 12.408, 10.388], [0.048, 0.002, 10.468], [0.044, 8.394, 10.534], [3.915, 8.294, 10.608], [3.945, 4.104, 10.652], [6.151, 8.351, 11.689], [6.249, 12.16, 11.763], [2.16, 0.126, 11.797], [1.854, 4.102, 11.956], [7.198, 4.678, 12.19], [1.926, 8.442, 12.161], [4.909, 4.003, 13.072], [6.161, 1.5, 13.502], [3.187, 1.931, 13.523], [0.235, 2.759, 13.627], [2.868, 10.806, 13.584], [6.039, 10.17, 13.565], [0.673, 5.968, 13.614], [5.826, 6.612, 13.632], [3.211, 6.388, 14.259], [0.302, 10.579, 14.23], [7.613, 8.153, 14.799], [4.272, 8.699, 14.818], [4.715, 12.34, 14.814], [1.45, 0.456, 14.872], [2.033, 4.053, 15.023], [7.138, 4.55, 15.068], [1.79, 8.505, 15.727], [4.553, 4.387, 15.769], [7.278, 0.128, 15.779], [0.16, 2.569, 16.363], [2.92, 10.918, 16.324], [5.737, 6.789, 16.354], [3.416, 1.861, 16.262], [6.128, 10.156, 16.318], [0.599, 6.062, 16.372], [3.17, 6.388, 17.061], [5.938, 2.266, 17.053], [0.374, 10.548, 17.019], [1.995, 3.98, 17.836], [4.794, 12.292, 17.752], [7.554, 8.138, 17.812], [7.106, 4.661, 17.858], [1.556, 0.51, 17.782], [4.291, 8.82, 17.783], [4.551, 4.326, 18.575], [7.323, 0.168, 18.571], [1.771, 8.487, 18.586], [0.61, 6.099, 19.274], [3.371, 1.944, 19.208], [6.14, 10.232, 19.221], [0.182, 2.556, 19.259], [2.943, 10.876, 19.216], [5.73, 6.712, 19.253], [3.167, 6.413, 19.994], [5.931, 2.238, 19.984], [0.386, 10.554, 19.972], [7.089, 4.68, 20.678], [1.543, 0.52, 20.617], [4.315, 8.836, 20.642], [2.012, 3.971, 20.647], [4.774, 12.277, 20.613], [7.54, 8.136, 20.646], [1.778, 8.478, 21.388], [4.55, 4.334, 21.373], [7.308, 0.162, 21.36], [0.613, 6.092, 22.145], [3.391, 1.922, 22.038], [6.157, 10.234, 22.082], [5.715, 6.731, 22.082], [0.159, 2.57, 22.083], [2.927, 10.882, 22.077], [3.175, 6.387, 22.855], [5.932, 2.25, 22.845], [0.381, 10.556, 22.811]]}}, {"contact_face": "(0001)", "contact_strains_percent": [0.1, -3.6], "area_angstrom2": 103.6, "formula": "Al24As55Ge80In24Nb41", "electron_barrier_eV": 0.41, "hole_barrier_eV": 0.95, "interface_energy_J_per_m2": 1.41, "rough_electron_barriers_at_the_semiconductors_upper_and_lower_faces_from_the_field_in_its_middle_eV": [0.34, 0.48], "k_mesh": [4, 2, 1], "largest_force_eV_per_angstrom": 0.105, "relaxation_settled": true, "thickest_mixed_layer_angstrom": 0.0, "contact_atoms": 121, "contact_atoms_over_3.6_angstrom_from_the_semiconductors": 90, "structure_from_the_learned_potential": {"lattice_angstrom": [[-8.311, 0.0, 0.0], [-4.156, -12.467, 0.0], [4.154, 2.491, 44.342]], "species": ["Nb", "Nb", "Nb", "Nb", "Ge", "Ge", "Ge", "Nb", "Ge", "Ge", "Ge", "Ge", "Ge", "Ge", "Ge", "Ge", "Ge", "Nb", "Nb", "Nb", "Ge", "Ge", "Ge", "Ge", "Nb", "Nb", "Ge", "Ge", "Ge", "Ge", "As", "As", "As", "As", "As", "As", "As", "In", "In", "In", "In", "In", "In", "As", "As", "As", "As", "As", "As", "Al", "Al", "Al", "Al", "Al", "Al", "As", "As", "As", "As", "As", "As", "In", "In", "In", "In", "In", "In", "As", "As", "As", "As", "As", "As", "Al", "Al", "Al", "Al", "Al", "Al", "As", "As", "As", "As", "As", "As", "In", "In", "In", "In", "In", "In", "As", "As", "As", "As", "As", "As", "Al", "Al", "Al", "Al", "Al", "Al", "As", "As", "As", "As", "As", "As", "In", "In", "In", "In", "In", "In", "As", "As", "As", "As", "As", "As", "Al", "Al", "Al", "Al", "Al", "Al", "As", "As", "As", "As", "As", "Nb", "As", "Ge", "Ge", "Ge", "Nb", "Nb", "Ge", "Ge", "Ge", "Ge", "Ge", "Nb", "Nb", "Ge", "Ge", "Nb", "Ge", "Ge", "Ge", "Ge", "Ge", "Ge", "Ge", "Ge", "Nb", "Nb", "Nb", "Nb", "Nb", "Ge", "Ge", "Ge", "Ge", "Ge", "Ge", "Ge", "Ge", "Ge", "Ge", "Ge", "Ge", "Nb", "Nb", "Nb", "Nb", "Nb", "Nb", "Nb", "Nb", "Nb", "Nb", "Ge", "Ge", "Ge", "Ge", "Ge", "Ge", "Ge", "Ge", "Ge", "Ge", "Ge", "Ge", "Ge", "Ge", "Ge", "Ge", "Ge", "Ge", "Ge", "Ge", "Nb", "Nb", "Nb", "Nb", "Nb", "Ge", "Ge", "Ge", "Ge", "Ge", "Ge", "Ge", "Ge", "Ge", "Ge", "Nb", "Nb", "Nb", "Nb", "Nb"], "cartesian_positions_angstrom": [[-2.075, -5.829, -16.561], [-10.394, -10.806, -16.559], [-2.076, -0.849, -16.558], [-6.237, -3.318, -16.556], [-3.474, -8.342, -16.533], [-8.991, -8.296, -16.53], [-3.491, -3.369, -16.508], [-6.235, -8.318, -16.47], [-4.818, -0.804, -16.506], [-7.619, -0.879, -16.488], [-9.002, -3.293, -16.484], [-7.627, -10.835, -16.457], [-4.837, -5.804, -16.452], [-7.651, -5.886, -16.418], [-4.813, -10.751, -16.417], [-0.68, -0.525, -14.296], [-7.625, -3.645, -14.292], [-10.392, -8.316, -14.246], [-6.202, -0.751, -14.247], [-2.108, -3.419, -14.245], [-9.0, -10.747, -14.232], [-3.461, -5.893, -14.226], [-4.847, -3.207, -14.201], [-3.46, -0.972, -14.202], [-6.274, -10.801, -14.178], [-6.193, -5.84, -14.176], [-4.753, -8.374, -14.115], [-7.716, -8.268, -14.113], [-9.049, -5.87, -14.054], [-11.727, -10.764, -14.051], [-8.313, -2.084, -12.641], [-6.234, -8.305, -12.089], [-7.092, -12.316, -11.86], [-5.373, -4.284, -11.849], [-5.486, -0.015, -11.773], [-10.402, -8.309, -11.764], [-2.824, -4.127, -11.769], [-6.097, -2.146, -10.253], [-2.202, -1.988, -10.262], [-10.335, -10.394, -10.238], [-2.128, -6.218, -10.242], [-6.134, -6.286, -10.205], [-6.323, -10.324, -10.207], [-8.307, -2.072, -8.751], [-4.165, -10.426, -8.693], [-8.297, -6.187, -8.697], [-4.118, -6.273, -8.525], [-8.34, -10.337, -8.527], [-4.148, -2.071, -8.48], [-8.312, -8.244, -7.249], [-8.295, -4.115, -7.312], [-4.15, -8.366, -7.249], [-4.139, -4.166, -7.198], [-4.166, 0.024, -7.198], [-0.01, -0.031, -7.31], [-10.387, -8.311, -5.906], [-2.036, -4.162, -5.911], [-6.231, -8.311, -5.91], [-6.246, -4.152, -5.91], [-10.424, -12.46, -5.911], [-6.216, -12.469, -5.909], [-10.389, -10.389, -4.298], [-2.078, -6.233, -4.298], [-6.233, -10.389, -4.298], [-6.233, -6.233, -4.298], [-6.233, -2.078, -4.298], [-2.078, -2.078, -4.298], [-8.311, -10.389, -2.695], [-8.311, -6.233, -2.695], [-4.156, -10.389, -2.695], [-4.156, -6.233, -2.695], [-4.156, -2.078, -2.695], [-8.311, -2.078, -2.695], [-8.311, -8.311, -1.348], [-8.311, -4.156, -1.348], [-4.156, -8.311, -1.348], [-4.156, -4.156, -1.348], [-4.156, 0.0, -1.348], [0.0, 0.0, -1.348], [-10.389, -8.311, 0.0], [-2.078, -4.156, 0.0], [-6.233, -8.311, 0.0], [-6.233, -4.156, 0.0], [-10.389, -12.467, 0.0], [-6.233, -12.467, 0.0], [-10.389, -10.389, 1.603], [-2.078, -6.233, 1.603], [-6.233, -10.389, 1.603], [-6.233, -6.233, 1.603], [-6.233, -2.078, 1.603], [-2.078, -2.078, 1.603], [-8.311, -10.389, 3.206], [-8.311, -6.233, 3.206], [-4.156, -10.389, 3.206], [-4.156, -6.233, 3.206], [-4.156, -2.078, 3.206], [-8.311, -2.078, 3.206], [-8.311, -8.311, 4.554], [-8.311, -4.156, 4.554], [-4.156, -8.311, 4.554], [-4.156, -4.156, 4.554], [-4.156, 0.0, 4.554], [0.0, 0.0, 4.554], [-10.39, -8.314, 5.897], [-2.082, -4.137, 5.913], [-6.234, -8.316, 5.905], [-6.232, -4.19, 5.918], [-10.387, -12.498, 5.911], [-6.236, -12.446, 5.917], [-10.428, -10.404, 7.474], [-10.36, -6.229, 7.482], [-6.248, -2.116, 7.513], [-2.077, -2.051, 7.514], [-6.201, -10.371, 7.528], [-6.274, -6.265, 7.533], [-8.342, -10.281, 9.062], [-4.134, -6.366, 9.074], [-8.317, -2.092, 9.113], [-4.162, -2.091, 9.146], [-4.128, -10.429, 9.16], [-8.343, -6.221, 9.168], [-8.316, -12.303, 10.394], [-4.16, -4.345, 10.405], [-8.284, -0.06, 10.488], [-8.345, -4.123, 10.492], [-8.346, -8.284, 10.548], [-4.127, -8.376, 10.548], [-2.135, -0.282, 11.732], [-6.187, -3.888, 11.739], [-6.237, -8.343, 11.772], [-10.334, -12.341, 11.901], [-2.139, -4.3, 11.905], [-4.154, -2.086, 12.034], [-10.392, -8.342, 12.091], [-4.862, -5.856, 14.085], [-7.614, -10.776, 14.083], [-8.956, -3.3, 14.104], [-10.382, -10.727, 14.12], [-2.091, -5.904, 14.123], [-4.835, -10.797, 14.118], [-7.636, -5.838, 14.118], [-7.674, -0.866, 14.106], [-4.892, -0.794, 14.166], [-3.428, -3.373, 14.168], [-6.232, -3.378, 14.248], [-2.089, -0.781, 14.248], [-3.569, -8.29, 14.258], [-8.908, -8.337, 14.26], [-6.239, -8.311, 14.276], [-11.794, -10.791, 16.396], [-8.99, -5.846, 16.397], [-8.978, -10.819, 16.398], [-3.496, -5.818, 16.401], [-4.817, -3.356, 16.451], [-7.66, -3.324, 16.452], [-3.502, -0.815, 16.451], [-0.658, -0.848, 16.452], [-2.083, -3.34, 16.473], [-6.236, -0.823, 16.473], [-10.394, -8.314, 16.512], [-6.234, -10.808, 16.514], [-6.24, -5.821, 16.516], [-4.844, -8.34, 16.532], [-7.63, -8.299, 16.534], [-6.952, -2.096, 18.716], [-6.959, -12.072, 18.729], [-11.11, -9.585, 18.73], [-6.953, -7.067, 18.754], [-2.799, -4.59, 18.718], [-1.36, -2.076, 18.72], [-9.67, -12.049, 18.721], [-5.517, -9.571, 18.757], [-9.671, -7.053, 18.735], [-5.51, -4.566, 18.736], [-4.159, -2.084, 18.742], [-4.154, -12.056, 18.74], [-8.323, -9.573, 18.761], [-4.152, -7.062, 18.762], [-8.319, -4.58, 18.742], [-6.237, -3.328, 20.998], [-2.082, -0.839, 20.996], [-10.394, -10.814, 21.002], [-6.239, -8.317, 21.002], [-2.082, -5.821, 21.002], [-3.471, -3.364, 21.008], [-7.631, -0.872, 21.007], [-7.631, -10.848, 21.015], [-3.471, -8.352, 21.014], [-7.635, -5.849, 21.023], [-4.844, -0.806, 21.008], [-4.837, -10.789, 21.021], [-9.002, -8.283, 21.016], [-4.84, -5.79, 21.022], [-8.998, -3.3, 21.011], [-4.833, -3.359, 23.292], [-0.685, -0.874, 23.287], [-8.993, -10.838, 23.294], [-4.839, -8.348, 23.288], [-8.998, -5.86, 23.299], [-3.478, -0.823, 23.291], [-11.784, -10.788, 23.292], [-7.638, -8.299, 23.295], [-3.475, -5.798, 23.296], [-7.632, -3.31, 23.287], [-2.082, -3.334, 23.309], [-6.236, -0.841, 23.303], [-6.238, -10.811, 23.305], [-10.392, -8.315, 23.312], [-6.237, -5.824, 23.313], [-6.953, -2.085, 25.558], [-6.955, -12.058, 25.55], [-11.108, -9.559, 25.568], [-6.957, -7.07, 25.561], [-2.791, -4.584, 25.593], [-1.358, -2.1, 25.572], [-9.667, -12.069, 25.554], [-5.514, -9.572, 25.563], [-9.676, -7.074, 25.599], [-5.508, -4.587, 25.564], [-4.15, -2.093, 25.581], [-4.158, -12.062, 25.554], [-8.322, -9.563, 25.581], [-4.151, -7.082, 25.56], [-8.32, -4.573, 25.56]]}, "structure_relaxed_in_r2scan": {"lattice_angstrom": [[-8.311, 0.0, 0.0], [-4.156, -12.467, 0.0], [4.151, 2.493, 44.346]], "species": ["Nb", "Nb", "Nb", "Nb", "Ge", "Ge", "Ge", "Nb", "Ge", "Ge", "Ge", "Ge", "Ge", "Ge", "Ge", "Ge", "Ge", "Nb", "Nb", "Nb", "Ge", "Ge", "Ge", "Ge", "Nb", "Nb", "Ge", "Ge", "Ge", "Ge", "As", "As", "As", "As", "As", "As", "As", "In", "In", "In", "In", "In", "In", "As", "As", "As", "As", "As", "As", "Al", "Al", "Al", "Al", "Al", "Al", "As", "As", "As", "As", "As", "As", "In", "In", "In", "In", "In", "In", "As", "As", "As", "As", "As", "As", "Al", "Al", "Al", "Al", "Al", "Al", "As", "As", "As", "As", "As", "As", "In", "In", "In", "In", "In", "In", "As", "As", "As", "As", "As", "As", "Al", "Al", "Al", "Al", "Al", "Al", "As", "As", "As", "As", "As", "As", "In", "In", "In", "In", "In", "In", "As", "As", "As", "As", "As", "As", "Al", "Al", "Al", "Al", "Al", "Al", "As", "As", "As", "As", "As", "Nb", "As", "Ge", "Ge", "Ge", "Nb", "Nb", "Ge", "Ge", "Ge", "Ge", "Ge", "Nb", "Nb", "Ge", "Ge", "Nb", "Ge", "Ge", "Ge", "Ge", "Ge", "Ge", "Ge", "Ge", "Nb", "Nb", "Nb", "Nb", "Nb", "Ge", "Ge", "Ge", "Ge", "Ge", "Ge", "Ge", "Ge", "Ge", "Ge", "Ge", "Ge", "Nb", "Nb", "Nb", "Nb", "Nb", "Nb", "Nb", "Nb", "Nb", "Nb", "Ge", "Ge", "Ge", "Ge", "Ge", "Ge", "Ge", "Ge", "Ge", "Ge", "Ge", "Ge", "Ge", "Ge", "Ge", "Ge", "Ge", "Ge", "Ge", "Ge", "Nb", "Nb", "Nb", "Nb", "Nb", "Ge", "Ge", "Ge", "Ge", "Ge", "Ge", "Ge", "Ge", "Ge", "Ge", "Nb", "Nb", "Nb", "Nb", "Nb"], "cartesian_positions_angstrom": [[-2.074, -5.822, -16.58], [-10.386, -10.815, -16.577], [-2.07, -0.833, -16.554], [-6.235, -3.336, -16.553], [-3.467, -8.338, -16.538], [-8.995, -8.297, -16.539], [-3.49, -3.38, -16.514], [-6.231, -8.319, -16.458], [-4.815, -0.791, -16.514], [-7.624, -0.898, -16.476], [-8.993, -3.273, -16.476], [-7.642, -10.836, -16.458], [-4.819, -5.8, -16.457], [-7.651, -5.887, -16.425], [-4.808, -10.751, -16.424], [-0.687, -0.494, -14.235], [-7.617, -3.677, -14.234], [-10.387, -8.318, -14.265], [-6.189, -0.754, -14.268], [-2.116, -3.416, -14.265], [-9.012, -10.744, -14.215], [-3.446, -5.891, -14.215], [-4.841, -3.21, -14.218], [-3.464, -0.964, -14.217], [-6.284, -10.789, -14.2], [-6.176, -5.851, -14.198], [-4.756, -8.384, -14.127], [-7.707, -8.256, -14.128], [-9.091, -5.867, -14.084], [-11.683, -10.768, -14.077], [-8.309, -2.085, -12.614], [-6.232, -8.308, -12.102], [-7.089, -12.326, -11.863], [-5.37, -4.287, -11.86], [-5.507, -0.054, -11.77], [-10.393, -8.309, -11.743], [-2.801, -4.094, -11.766], [-6.094, -2.157, -10.237], [-2.21, -1.988, -10.24], [-10.333, -10.415, -10.26], [-2.129, -6.203, -10.26], [-6.163, -6.258, -10.223], [-6.298, -10.359, -10.221], [-8.309, -2.076, -8.73], [-4.151, -10.433, -8.68], [-8.311, -6.185, -8.682], [-4.129, -6.272, -8.545], [-8.333, -10.344, -8.544], [-4.151, -2.075, -8.458], [-8.311, -8.252, -7.26], [-8.297, -4.12, -7.301], [-4.153, -8.365, -7.26], [-4.144, -4.181, -7.199], [-4.164, 0.03, -7.199], [-0.01, -0.032, -7.301], [-10.388, -8.311, -5.902], [-2.042, -4.165, -5.898], [-6.232, -8.311, -5.903], [-6.246, -4.151, -5.896], [-10.422, -12.456, -5.898], [-6.217, -12.47, -5.896], [-10.389, -10.389, -4.298], [-2.078, -6.233, -4.298], [-6.233, -10.389, -4.298], [-6.233, -6.233, -4.298], [-6.233, -2.078, -4.298], [-2.078, -2.078, -4.298], [-8.311, -10.389, -2.695], [-8.311, -6.233, -2.695], [-4.156, -10.389, -2.695], [-4.156, -6.233, -2.695], [-4.156, -2.078, -2.695], [-8.311, -2.078, -2.695], [-8.311, -8.311, -1.348], [-8.311, -4.156, -1.348], [-4.156, -8.311, -1.348], [-4.156, -4.156, -1.348], [-4.156, 0.0, -1.348], [0.0, 0.0, -1.348], [-10.389, -8.311, 0.0], [-2.078, -4.156, 0.0], [-6.233, -8.311, 0.0], [-6.233, -4.156, 0.0], [-10.389, -12.467, 0.0], [-6.233, -12.467, 0.0], [-10.389, -10.389, 1.603], [-2.078, -6.233, 1.603], [-6.233, -10.389, 1.603], [-6.233, -6.233, 1.603], [-6.233, -2.078, 1.603], [-2.078, -2.078, 1.603], [-8.311, -10.389, 3.206], [-8.311, -6.233, 3.206], [-4.156, -10.389, 3.206], [-4.156, -6.233, 3.206], [-4.156, -2.078, 3.206], [-8.311, -2.078, 3.206], [-8.311, -8.311, 4.554], [-8.311, -4.156, 4.554], [-4.156, -8.311, 4.554], [-4.156, -4.156, 4.554], [-4.156, 0.0, 4.554], [0.0, 0.0, 4.554], [-10.389, -8.314, 5.895], [-2.081, -4.137, 5.913], [-6.234, -8.314, 5.898], [-6.232, -4.176, 5.919], [-10.386, -12.495, 5.912], [-6.236, -12.455, 5.918], [-10.429, -10.401, 7.483], [-10.353, -6.231, 7.489], [-6.237, -2.108, 7.533], [-2.08, -2.058, 7.532], [-6.186, -10.371, 7.523], [-6.284, -6.261, 7.527], [-8.326, -10.252, 9.035], [-4.144, -6.389, 9.042], [-8.314, -2.087, 9.11], [-4.158, -2.087, 9.165], [-4.13, -10.435, 9.169], [-8.339, -6.208, 9.175], [-8.294, -12.265, 10.36], [-4.177, -4.375, 10.365], [-8.275, -0.067, 10.505], [-8.35, -4.107, 10.508], [-8.346, -8.276, 10.547], [-4.125, -8.373, 10.547], [-2.147, -0.283, 11.721], [-6.168, -3.885, 11.723], [-6.235, -8.33, 11.769], [-10.29, -12.383, 11.853], [-2.179, -4.256, 11.857], [-4.157, -2.086, 12.071], [-10.391, -8.335, 12.041], [-4.859, -5.856, 14.104], [-7.616, -10.779, 14.1], [-8.955, -3.318, 14.148], [-10.37, -10.748, 14.074], [-2.102, -5.886, 14.08], [-4.796, -10.854, 14.113], [-7.668, -5.781, 14.116], [-7.67, -0.849, 14.148], [-4.909, -0.802, 14.177], [-3.407, -3.366, 14.179], [-6.221, -3.362, 14.256], [-2.093, -0.805, 14.253], [-3.532, -8.277, 14.244], [-8.94, -8.352, 14.243], [-6.236, -8.315, 14.267], [-11.793, -10.769, 16.396], [-8.988, -5.864, 16.396], [-8.984, -10.835, 16.399], [-3.487, -5.8, 16.402], [-4.833, -3.351, 16.456], [-7.658, -3.3, 16.463], [-3.481, -0.816, 16.454], [-0.656, -0.867, 16.46], [-2.076, -3.333, 16.506], [-6.238, -0.836, 16.506], [-10.391, -8.317, 16.516], [-6.229, -10.823, 16.48], [-6.242, -5.808, 16.486], [-4.836, -8.354, 16.508], [-7.635, -8.28, 16.508], [-6.956, -2.101, 18.738], [-6.954, -12.061, 18.737], [-11.11, -9.582, 18.742], [-6.955, -7.068, 18.749], [-2.797, -4.597, 18.729], [-1.357, -2.066, 18.737], [-9.672, -12.039, 18.728], [-5.515, -9.57, 18.748], [-9.672, -7.055, 18.742], [-5.515, -4.573, 18.742], [-4.157, -2.084, 18.728], [-4.155, -12.049, 18.733], [-8.317, -9.573, 18.745], [-4.153, -7.064, 18.747], [-8.314, -4.587, 18.734], [-6.234, -3.334, 21.01], [-2.08, -0.835, 21.006], [-10.389, -10.816, 21.009], [-6.237, -8.319, 21.008], [-2.079, -5.822, 21.007], [-3.476, -3.358, 21.0], [-7.634, -0.869, 21.002], [-7.637, -10.845, 21.008], [-3.475, -8.352, 21.006], [-7.64, -5.853, 21.013], [-4.836, -0.809, 20.998], [-4.832, -10.784, 21.013], [-8.996, -8.285, 21.003], [-4.832, -5.794, 21.011], [-8.994, -3.3, 21.004], [-4.831, -3.357, 23.298], [-0.683, -0.868, 23.296], [-8.994, -10.835, 23.3], [-4.839, -8.348, 23.294], [-8.998, -5.862, 23.303], [-3.476, -0.815, 23.297], [-11.786, -10.783, 23.298], [-7.638, -8.297, 23.302], [-3.472, -5.79, 23.302], [-7.632, -3.304, 23.293], [-2.08, -3.338, 23.299], [-6.235, -0.836, 23.291], [-6.235, -10.812, 23.295], [-10.39, -8.316, 23.301], [-6.234, -5.826, 23.299], [-6.952, -2.075, 25.553], [-6.957, -12.047, 25.554], [-11.107, -9.546, 25.57], [-6.959, -7.064, 25.552], [-2.786, -4.571, 25.592], [-1.361, -2.104, 25.568], [-9.668, -12.075, 25.554], [-5.516, -9.577, 25.556], [-9.683, -7.081, 25.594], [-5.51, -4.589, 25.55], [-4.146, -2.086, 25.594], [-4.157, -12.061, 25.558], [-8.322, -9.564, 25.595], [-4.157, -7.079, 25.557], [-8.312, -4.574, 25.555]]}}], "notes_on_the_results": {"notes": ["in cells 1, 2 and 3 the two interfaces together are rich in the semiconductor's anions, as the search could choose among a face's endings and add atoms; a real contact with fewer to draw on could have another barrier", "the search could add or remove atoms at the chemical potentials given, as if from a reservoir, and the interface energy includes what that gained; had the two crystals been their only source, with pure elements left over or the alloy's proportions shifted, the same cells would give 1.51 J/m², or less if those elements reacted in turn", "along (001) this ordered alloy is a stack of pure planes, and the search tried only three of each face's four endings, so which parent compound's layer meets the contact, and a surplus of up to a plane, may come from that limit or from only a slight preference"]}, "run_times": ["structure search with the learned potential PET-MAD, 3 runs (192 to 224 atoms): 871 to 1,126 s each on 16 vCPUs (AMD EPYC).", "r²SCAN relaxation in our DFT code, 3 runs (192 to 224 atoms): 196 to 340 s each on 60 vCPUs (AMD EPYC, Intel Xeon).", "r²SCAN single point in our DFT code (195 atoms): 320 s on 60 vCPUs (AMD EPYC).", "r²SCAN single point in our DFT code, 2 runs (192 to 224 atoms): 185 to 190 s each on 60 vCPUs (AMD EPYC, Intel Xeon)."]}